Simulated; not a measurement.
{"material": "amorphous Al₂Zr₂O₇ on monolayer WSe₂", "family": "amorphous insulators on monolayer channels", "design": {"channel": "WSe2", "host": "Al", "guest": "Zr", "share": 0.5, "nitrogen": 0}, "what": "one periodic stack of amorphous Al₂Zr₂O₇ and monolayer WSe₂, with two interfaces", "formula": "Al24W12Zr24H8O88Se24", "method": "A stack is periodic, with one perfect trigonal prismatic sheet of 12 formula units between the two faces of a film of the insulator. The film was melted and quenched alone by the learned potential PET-MAD, with every mass set to 25 u, and four hydrogens on each face, which extra anions balance (two H₂O in an oxide). Restraints kept it within 21 Å, the anions apart, and each hydrogen on an anion near its face. That potential, with D3's dispersion, laid the sheet on the film and set the stack's height. Then r²SCAN+rVV10 relaxed its atoms for up to about eight steps at Γ, and r²SCAN at one other k-point lined up the sheet and the film's middle by the potentials at their atoms. The insulator's edges are medians over 6 cells of the glass alone, which PET-MAD quenched and r²SCAN relaxed. They are from PBE0 with 1/ε∞ of exact exchange, in one snapshot of PET-MAD's zero-point and 300 K vibrations. The sheet is cut from the 2H crystal, as r²SCAN+rVV10 relaxes that. Its edges are the free sheet's in HSE06, each moved as spin–orbit coupling moves r²SCAN's. The code is our DFT code, but for the crystal, the spin–orbit shifts and the glass's ε∞, which are VASP's.", "check_against_measurements": {"summary": "This method failed its check, against 20 barriers for holes by photoemission on MoS₂ and WS₂ of one or more layers. A change of insulator was 1.31 eV off (root mean square), where 0.5 was allowed and predicting no change gives 1.28. The values were 1.0 eV off, and the worst, one each of TiO₂ and ZnO, 2.5 eV. Three changes of channel on silica were 0.95 eV off, against 0.57. Six conduction edges by internal photoemission were from 0.4 eV too low to 1.4 eV too high. These figures are from before hydrogen was tethered to the anions in the melt. The channel's gap, which the barrier for electrons subtracts, is unchecked, as are the density, the permittivity and the bonds.", "properties": {}}, "caveats": ["The barriers rest on the dipoles of the film's faces, which the potential and the assumed amount of hydrogen set, and the standard errors leave that out. The potential feels no long-range field, and nothing keeps a film unpolarised. So a stack's barriers are for the film's middle, between faces whose own can differ by 2 eV. An insulator that is grown on a sheet may meet it quite differently, and its screening of the sheet's gap isn't included.", "A stack has a gap if r²SCAN gives it over 0.3 eV at its one k-point. The others are averaged in, and the mean is unsound if they are the majority.", "By our own rule, a cell is partly crystallised if its cations' strongest Bragg peak is over half a perfect crystal's. Glassy ones have 0.15 to 0.4 of it, and some lie between.", "The hybrid's gaps of these glasses can miss those of real films by about 2 eV either way. Silica's is 9.9 eV against a measured 8.9 (Afanas'ev and Stesmans, 2000).", "The quick quench leaves defects in some films, such as molecules of water, or silicon with under four anions."], "this_stack": {"electron_barrier_ev": 0.838, "hole_barrier_ev": 3.733, "r2scan_gap_at_one_k_point_ev": 2.201}, "mean_of_all_stacks": {"electron_barrier_ev": 1.216, "hole_barrier_ev": 3.355, "percent_with_a_gap": 100.0}, "partly_crystallised": false, "strongest_bragg_peak_of_the_cations": 0.152, "closest_pair_across_without_hydrogen": {"atoms": "Se–O", "angstrom": 3.08}, "hydrogens_on_no_anion": 0, "oxygens_with_two_or_more_hydrogens": 0, "quench_ps": 13.8, "structure_from_learned_potential": {"lattice_angstrom": [[11.424, 0.0, 0.0], [-5.712, 9.894, 0.0], [0.0, 0.0, 24.99]], "sites_fractional": [["W", 0.1453, 0.6408, 0.0603], ["Se", 0.813, 0.3097, 0.9927], ["Se", 0.8125, 0.3089, 0.1259], ["W", 0.3128, 0.9764, 0.0592], ["Se", 0.9802, 0.6427, 0.9932], ["Se", 0.9787, 0.6423, 0.1265], ["W", 0.1446, 0.1411, 0.0582], ["Se", 0.8117, 0.8077, 0.9934], ["Se", 0.8126, 0.8097, 0.126], ["W", 0.3124, 0.4754, 0.0589], ["Se", 0.9787, 0.1424, 0.992], ["Se", 0.9795, 0.1423, 0.1254], ["W", 0.4804, 0.8087, 0.0599], ["Se", 0.1465, 0.4762, 0.9926], ["Se", 0.146, 0.4743, 0.1263], ["W", 0.48, 0.3093, 0.0584], ["Se", 0.1454, 0.9741, 0.9927], ["Se", 0.1463, 0.9769, 0.1257], ["W", 0.6458, 0.6418, 0.0598], ["Se", 0.3122, 0.3088, 0.9924], ["Se", 0.3115, 0.3067, 0.1239], ["W", 0.8126, 0.9757, 0.0589], ["Se", 0.4799, 0.6425, 0.9928], ["Se", 0.4787, 0.6408, 0.1262], ["W", 0.6462, 0.143, 0.0591], ["Se", 0.313, 0.8073, 0.9946], ["Se", 0.3129, 0.8103, 0.1259], ["W", 0.8127, 0.4759, 0.0596], ["Se", 0.4791, 0.1416, 0.9923], ["Se", 0.4794, 0.1438, 0.1251], ["W", 0.9789, 0.8086, 0.0597], ["Se", 0.647, 0.4769, 0.9924], ["Se", 0.6453, 0.4747, 0.1261], ["W", 0.9795, 0.3094, 0.0592], ["Se", 0.6455, 0.9751, 0.9926], ["Se", 0.6471, 0.977, 0.1257], ["O", 0.9563, 0.1021, 0.6414], ["O", 0.5294, 0.0767, 0.8076], ["O", 0.0034, 0.7714, 0.7183], ["O", 0.4318, 0.7852, 0.3433], ["O", 0.0851, 0.5839, 0.3149], ["Al", 0.3268, 0.2912, 0.8503], ["O", 0.0205, 0.1668, 0.5451], ["O", 0.2354, 0.9109, 0.2904], ["O", 0.4966, 0.3072, 0.7319], ["O", 0.5642, 0.6297, 0.3057], ["Zr", 0.6265, 0.2793, 0.3318], ["Al", 0.2127, 0.3034, 0.7317], ["Al", 0.1363, 0.4773, 0.3419], ["Zr", 0.0978, 0.9656, 0.7253], ["Al", 0.8516, 0.9184, 0.6187], ["Zr", 0.5414, 0.5028, 0.7145], ["O", 0.7462, 0.0377, 0.7317], ["Al", 0.8216, 0.1962, 0.3402], ["O", 0.7258, 0.019, 0.3407], ["Zr", 0.7337, 0.5971, 0.6034], ["O", 0.9004, 0.7071, 0.2847], ["O", 0.8724, 0.1247, 0.8333], ["Zr", 0.6809, 0.0219, 0.8103], ["O", 0.2005, 0.1963, 0.3379], ["O", 0.2592, 0.8102, 0.7931], ["O", 0.7461, 0.2446, 0.2885], ["Zr", 0.1105, 0.8419, 0.5726], ["Al", 0.348, 0.1935, 0.5054], ["Al", 0.9167, 0.146, 0.7061], ["O", 0.0133, 0.4164, 0.5895], ["Zr", 0.1271, 0.7033, 0.4505], ["Zr", 0.7472, 0.3387, 0.6881], ["Zr", 0.6819, 0.7723, 0.5036], ["O", 0.5219, 0.8743, 0.6508], ["O", 0.9208, 0.0819, 0.4064], ["O", 0.3605, 0.6276, 0.8166], ["O", 0.5881, 0.0475, 0.459], ["O", 0.4146, 0.7525, 0.2467], ["O", 0.3386, 0.3405, 0.5189], ["Zr", 0.0268, 0.0809, 0.832], ["Al", 0.3348, 0.7176, 0.767], ["O", 0.1837, 0.0671, 0.5302], ["Zr", 0.7377, 0.638, 0.3285], ["Al", 0.3843, 0.1631, 0.6876], ["O", 0.5305, 0.0631, 0.2395], ["O", 0.6318, 0.8551, 0.8472], ["O", 0.2142, 0.1271, 0.8755], ["O", 0.7856, 0.4905, 0.5487], ["O", 0.43, 0.461, 0.3943], ["Al", 0.4649, 0.09, 0.5969], ["Al", 0.6936, 0.5136, 0.4944], ["O", 0.7255, 0.3118, 0.7634], ["O", 0.3798, 0.3836, 0.2377], ["Zr", 0.6475, 0.2066, 0.4988], ["O", 0.6083, 0.4302, 0.2839], ["O", 0.9896, 0.0603, 0.7465], ["O", 0.4255, 0.2191, 0.3299], ["O", 0.7564, 0.9778, 0.5765], ["Al", 0.0662, 0.1956, 0.3709], ["O", 0.1318, 0.6551, 0.5343], ["O", 0.6317, 0.1043, 0.5734], ["Zr", 0.2956, 0.4497, 0.4446], ["O", 0.0297, 0.9421, 0.6181], ["O", 0.4803, 0.0428, 0.3575], ["O", 0.7432, 0.4773, 0.3637], ["O", 0.7718, 0.2752, 0.391], ["Al", 0.8176, 0.4362, 0.4168], ["Zr", 0.4698, 0.8913, 0.4139], ["O", 0.6252, 0.8399, 0.4326], ["O", 0.7906, 0.7782, 0.5717], ["Zr", 0.0699, 0.7424, 0.3219], ["O", 0.3345, 0.7877, 0.472], ["Al", 0.5356, 0.7094, 0.8091], ["O", 0.831, 0.2278, 0.6606], ["O", 0.0082, 0.2974, 0.3392], ["O", 0.3872, 0.8977, 0.5794], ["O", 0.2247, 0.1826, 0.6874], ["O", 0.3917, 0.4484, 0.8783], ["Al", 0.0181, 0.6729, 0.6707], ["Al", 0.9547, 0.4821, 0.5352], ["O", 0.3609, 0.1517, 0.4401], ["O", 0.3054, 0.6293, 0.6044], ["O", 0.1012, 0.9496, 0.8039], ["O", 0.5211, 0.7784, 0.5424], ["O", 0.744, 0.8307, 0.6719], ["O", 0.8439, 0.2923, 0.5195], ["O", 0.9332, 0.9404, 0.8876], ["O", 0.0859, 0.9788, 0.4134], ["O", 0.1888, 0.5286, 0.4092], ["O", 0.352, 0.4566, 0.7146], ["O", 0.7226, 0.5032, 0.6741], ["O", 0.2838, 0.4969, 0.3106], ["O", 0.976, 0.6994, 0.3943], ["Zr", 0.2759, 0.0562, 0.3755], ["Zr", 0.1535, 0.1533, 0.6049], ["Al", 0.4298, 0.6593, 0.3019], ["O", 0.6648, 0.3734, 0.4576], ["O", 0.946, 0.6854, 0.6089], ["O", 0.2244, 0.3622, 0.6148], ["O", 0.589, 0.558, 0.5317], ["Al", 0.3255, 0.7122, 0.5366], ["Zr", 0.0404, 0.0829, 0.4765], ["O", 0.3035, 0.9227, 0.8924], ["Al", 0.6358, 0.8792, 0.7002], ["Al", 0.3369, 0.7767, 0.6442], ["O", 0.0698, 0.3156, 0.7101], ["O", 0.5193, 0.8154, 0.754], ["Zr", 0.4164, 0.9241, 0.2901], ["Al", 0.5778, 0.926, 0.5827], ["O", 0.7651, 0.663, 0.4591], ["O", 0.5458, 0.1876, 0.6572], ["Zr", 0.3873, 0.3743, 0.3175], ["O", 0.3049, 0.0391, 0.7387], ["Zr", 0.8672, 0.1916, 0.5841], ["O", 0.181, 0.7806, 0.6396], ["O", 0.5373, 0.5463, 0.632], ["O", 0.0464, 0.8019, 0.4924], ["Al", 0.5584, 0.2389, 0.7865], ["Zr", 0.1332, 0.476, 0.6571], ["Al", 0.768, 0.9331, 0.3875], ["O", 0.481, 0.1915, 0.5391], ["O", 0.6032, 0.6231, 0.775], ["O", 0.2647, 0.6606, 0.7021], ["O", 0.9728, 0.5038, 0.683], ["Al", 0.928, 0.8067, 0.4327], ["O", 0.3087, 0.0833, 0.6208], ["O", 0.445, 0.2391, 0.8333], ["O", 0.2066, 0.2645, 0.7989], ["O", 0.8736, 0.9059, 0.4786], ["O", 0.8172, 0.8107, 0.3735], ["O", 0.2378, 0.8507, 0.391], ["O", 0.9515, 0.5125, 0.4625], ["O", 0.3244, 0.5625, 0.5096], ["Zr", 0.3896, 0.4989, 0.5747], ["Zr", 0.3011, 0.0223, 0.8286], ["O", 0.1454, 0.2616, 0.4346], ["H", 0.4221, 0.7378, 0.2092], ["H", 0.5771, 0.4229, 0.2473], ["H", 0.3147, 0.402, 0.2206], ["H", 0.6275, 0.1254, 0.2453], ["H", 0.3572, 0.5025, 0.8612], ["H", 0.3112, 0.8442, 0.885], ["H", 0.9809, 0.8945, 0.8979], ["H", 0.1628, 0.7643, 0.787]]}, "structure_after_r2scan": {"lattice_angstrom": [[11.424, 0.0, 0.0], [-5.712, 9.894, 0.0], [0.0, 0.0, 24.99]], "sites_fractional": [["W", 0.0914, 0.6049, 0.063], ["Se", 0.7586, 0.2728, 0.9956], ["Se", 0.7588, 0.2727, 0.1292], ["W", 0.2589, 0.9398, 0.0622], ["Se", 0.9258, 0.6057, 0.9957], ["Se", 0.9249, 0.6061, 0.1296], ["W", 0.0905, 0.1042, 0.0612], ["Se", 0.7584, 0.772, 0.9952], ["Se", 0.7591, 0.7731, 0.1292], ["W", 0.2583, 0.4397, 0.0621], ["Se", 0.9246, 0.1058, 0.9947], ["Se", 0.9256, 0.1052, 0.1287], ["W", 0.4257, 0.7726, 0.0629], ["Se", 0.0919, 0.4395, 0.9954], ["Se", 0.0917, 0.4382, 0.1296], ["W", 0.4256, 0.2731, 0.062], ["Se", 0.0926, 0.9381, 0.9948], ["Se", 0.0919, 0.9395, 0.129], ["W", 0.5924, 0.6061, 0.0624], ["Se", 0.2583, 0.2732, 0.9952], ["Se", 0.2558, 0.27, 0.1274], ["W", 0.7589, 0.9393, 0.0619], ["Se", 0.4258, 0.6069, 0.9956], ["Se", 0.4254, 0.6049, 0.1293], ["W", 0.5913, 0.1065, 0.0623], ["Se", 0.2582, 0.7711, 0.9966], ["Se", 0.2583, 0.7732, 0.1296], ["W", 0.7588, 0.4396, 0.0625], ["Se", 0.4252, 0.1067, 0.9952], ["Se", 0.4245, 0.1066, 0.1291], ["W", 0.9256, 0.7726, 0.0623], ["Se", 0.5925, 0.4399, 0.9952], ["Se", 0.592, 0.439, 0.1292], ["W", 0.9257, 0.2723, 0.0623], ["Se", 0.591, 0.9392, 0.9954], ["Se", 0.5936, 0.9412, 0.1289], ["O", 0.9681, 0.1126, 0.639], ["O", 0.5474, 0.0843, 0.8036], ["O", 0.0447, 0.7855, 0.722], ["O", 0.4238, 0.7871, 0.3426], ["O", 0.1003, 0.6078, 0.3029], ["Al", 0.3392, 0.2917, 0.8515], ["O", 0.0361, 0.1643, 0.5432], ["O", 0.2542, 0.9309, 0.2887], ["O", 0.5128, 0.3185, 0.733], ["O", 0.5637, 0.6214, 0.3074], ["Zr", 0.6397, 0.2763, 0.324], ["Al", 0.2282, 0.3149, 0.7329], ["Al", 0.1407, 0.4959, 0.3329], ["Zr", 0.1221, 0.981, 0.721], ["Al", 0.8786, 0.9346, 0.6153], ["Zr", 0.5551, 0.5124, 0.7172], ["O", 0.7636, 0.0355, 0.7263], ["Al", 0.8294, 0.1819, 0.3573], ["O", 0.6854, 0.9992, 0.361], ["Zr", 0.7488, 0.6228, 0.608], ["O", 0.9096, 0.7197, 0.2809], ["O", 0.89, 0.1329, 0.8268], ["Zr", 0.6988, 0.0298, 0.8059], ["O", 0.2171, 0.2073, 0.3381], ["O", 0.2765, 0.8226, 0.7878], ["O", 0.7737, 0.232, 0.3004], ["Zr", 0.0996, 0.8404, 0.5698], ["Al", 0.3638, 0.19, 0.515], ["Al", 0.9345, 0.1557, 0.705], ["O", 0.0264, 0.4291, 0.5887], ["Zr", 0.1365, 0.7125, 0.4454], ["Zr", 0.7708, 0.3564, 0.6883], ["Zr", 0.7017, 0.7916, 0.5067], ["O", 0.542, 0.8748, 0.647], ["O", 0.9168, 0.0954, 0.3836], ["O", 0.3736, 0.6394, 0.815], ["O", 0.5971, 0.0358, 0.4694], ["O", 0.4518, 0.7828, 0.2471], ["O", 0.346, 0.3184, 0.5459], ["Zr", 0.0427, 0.0827, 0.8304], ["Al", 0.351, 0.7274, 0.7636], ["O", 0.1941, 0.0562, 0.5349], ["Zr", 0.7491, 0.6362, 0.3244], ["Al", 0.4089, 0.1813, 0.6864], ["O", 0.5437, 0.1238, 0.2547], ["O", 0.6446, 0.8659, 0.8446], ["O", 0.2237, 0.128, 0.8756], ["O", 0.8086, 0.5139, 0.5519], ["O", 0.4121, 0.4685, 0.396], ["Al", 0.4993, 0.1126, 0.597], ["Al", 0.7144, 0.5318, 0.4982], ["O", 0.7428, 0.3238, 0.7631], ["O", 0.3805, 0.372, 0.2403], ["Zr", 0.6758, 0.2182, 0.4922], ["O", 0.6246, 0.4311, 0.278], ["O", 0.0103, 0.0708, 0.743], ["O", 0.4516, 0.249, 0.3444], ["O", 0.7685, 0.9746, 0.5707], ["Al", 0.0819, 0.2103, 0.3675], ["O", 0.1416, 0.6667, 0.5304], ["O", 0.6671, 0.1237, 0.5734], ["Zr", 0.2722, 0.4668, 0.4369], ["O", 0.0581, 0.9612, 0.6247], ["O", 0.4806, 0.0482, 0.361], ["O", 0.7557, 0.4733, 0.3584], ["O", 0.7727, 0.2701, 0.404], ["Al", 0.8229, 0.4438, 0.4163], ["Zr", 0.504, 0.9027, 0.4117], ["O", 0.6276, 0.8233, 0.4355], ["O", 0.8439, 0.8037, 0.5651], ["Zr", 0.0822, 0.7613, 0.3182], ["O", 0.3431, 0.7832, 0.466], ["Al", 0.5482, 0.7174, 0.8085], ["O", 0.8532, 0.2433, 0.6603], ["O", 0.0276, 0.3212, 0.3429], ["O", 0.4209, 0.9271, 0.5813], ["O", 0.2471, 0.2013, 0.6869], ["O", 0.4056, 0.4485, 0.8802], ["Al", 0.047, 0.6885, 0.6718], ["Al", 0.9661, 0.4943, 0.5343], ["O", 0.3358, 0.1571, 0.4471], ["O", 0.3164, 0.6413, 0.6001], ["O", 0.1233, 0.9626, 0.8002], ["O", 0.5276, 0.7815, 0.54], ["O", 0.7604, 0.8233, 0.6636], ["O", 0.8675, 0.3071, 0.5174], ["O", 0.9296, 0.9325, 0.8787], ["O", 0.084, 0.9878, 0.406], ["O", 0.1783, 0.5558, 0.4021], ["O", 0.3673, 0.4704, 0.7171], ["O", 0.7328, 0.5137, 0.6744], ["O", 0.2923, 0.5109, 0.3081], ["O", 0.9753, 0.6996, 0.3893], ["Zr", 0.2883, 0.0743, 0.3763], ["Zr", 0.184, 0.1759, 0.6045], ["Al", 0.4402, 0.6705, 0.3009], ["O", 0.6783, 0.3919, 0.4598], ["O", 0.9553, 0.6967, 0.6165], ["O", 0.2323, 0.3792, 0.6183], ["O", 0.6093, 0.5771, 0.5366], ["Al", 0.3331, 0.7079, 0.5305], ["Zr", 0.0757, 0.084, 0.4762], ["O", 0.3271, 0.9289, 0.8903], ["Al", 0.6541, 0.8766, 0.6956], ["Al", 0.3558, 0.7928, 0.6392], ["O", 0.0848, 0.3264, 0.7113], ["O", 0.5359, 0.8153, 0.7492], ["Zr", 0.4286, 0.939, 0.2916], ["Al", 0.5923, 0.9371, 0.5788], ["O", 0.7804, 0.6807, 0.462], ["O", 0.5748, 0.2043, 0.6584], ["Zr", 0.4033, 0.3897, 0.318], ["O", 0.3259, 0.05, 0.7339], ["Zr", 0.8854, 0.2034, 0.5833], ["O", 0.1976, 0.7946, 0.6321], ["O", 0.5483, 0.5616, 0.6351], ["O", 0.0519, 0.8168, 0.4873], ["Al", 0.5746, 0.2468, 0.7862], ["Zr", 0.1466, 0.4856, 0.6571], ["Al", 0.7767, 0.9284, 0.3942], ["O", 0.5126, 0.2001, 0.5352], ["O", 0.6219, 0.6332, 0.7768], ["O", 0.278, 0.6755, 0.698], ["O", 0.9897, 0.5166, 0.6833], ["Al", 0.9333, 0.8119, 0.4276], ["O", 0.3477, 0.1232, 0.6183], ["O", 0.4578, 0.2402, 0.8331], ["O", 0.2237, 0.2712, 0.7992], ["O", 0.8797, 0.9347, 0.4645], ["O", 0.8184, 0.8076, 0.3702], ["O", 0.2277, 0.8631, 0.3881], ["O", 0.9574, 0.5265, 0.4618], ["O", 0.3256, 0.5496, 0.5084], ["Zr", 0.4032, 0.5081, 0.5778], ["Zr", 0.3177, 0.0243, 0.8274], ["O", 0.1416, 0.264, 0.4362], ["H", 0.4574, 0.7686, 0.2093], ["H", 0.5881, 0.4218, 0.2421], ["H", 0.321, 0.3788, 0.215], ["H", 0.6308, 0.1453, 0.2399], ["H", 0.3673, 0.5014, 0.8662], ["H", 0.3281, 0.8451, 0.8882], ["H", 0.9478, 0.8641, 0.8916], ["H", 0.1922, 0.7983, 0.7692]]}, "definitions": "The barrier for holes is the channel's valence edge less the insulator's, and that for electrons is the insulator's conduction edge less the channel's. By our own rule, the glass's valence edge passes over one filled level for every 20 anions, which in oxides usually puts it 0.2 to 0.7 eV under the highest, and with nitrogen can put it further. Its conduction edge passes over up to as many empty levels that are spread over fewer than ten atoms.", "run_times": ["r²SCAN and HSE06 on the channel in our DFT code, 2 runs (3 to 12 atoms): 24 to 45 s each on 16 vCPUs (AMD EPYC, Intel Xeon).", "melt, quench and vibrations of the glass with PET-MAD, 6 runs (110 atoms): 1,083 to 4,447 s each on 4 vCPUs (AMD EPYC, Intel Xeon).", "r²SCAN relaxation of the glass in our DFT code, 6 runs (110 atoms): 102 to 348 s each on 16 vCPUs (AMD EPYC, Intel Xeon).", "levels of the glass in our DFT code, once with HSE06 and twice with dielectric-dependent PBE0, 6 runs (110 atoms): 188 to 1,112 s each on 16 vCPUs (AMD EPYC, Intel Xeon).", "melt and quench of the film with PET-MAD, 16 runs (144 atoms): 2,240 to 4,421 s each on 4 vCPUs (AMD EPYC).", "relaxation of the sheet on the film with PET-MAD and D3, 16 runs (180 atoms): 433 to 781 s each on 4 vCPUs (AMD EPYC).", "r²SCAN+rVV10 relaxation of the stack in our DFT code, 16 runs (180 atoms): 71 to 317 s each on 16 vCPUs (AMD EPYC, Intel Xeon)."]}